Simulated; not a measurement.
{"material": "amorphous Ge₁₄Te₄₆Se₄₀", "family": "selector and phase-change alloys", "design": {"base": "Te", "second": "Ge", "second_percent": 14, "third": "Se", "third_percent": 40, "fourth": null, "fourth_percent": 0}, "nominal_atomic_percent": {"Ge": 14.0, "Se": 40.0, "Te": 46.0}, "method": "One cell of this glass, which learned potentials quenched from the melt and DFT then relaxed. One cell's values scatter about the glass's. The melts were cooled under a load, which was chosen to bring six trial glasses near their measured densities. So fast a quench leaves more disorder than a real glass has, and the composition may really crystallise or unmix. The cells were relaxed in r²SCAN+rVV10 at one k-point, without spin, first by VASP and then more tightly by our DFT code, which moved this cell's atoms by up to 1.61 Å. The density, the neighbours, the spectrum and HSE06's levels are our DFT code's, of the cells as it left them. The moduli, the formation energy and any dielectric constant are VASP's, of the cells as VASP had left them. A cell counts as relaxed if no force is over 0.15 eV/Å. A learned potential proposes how the ions follow a strain or a field, and directions in which it slides are pinned. That can leave one cell's modulus a fifth too high. The moduli are Voigt's averages, an upper bound. Neighbours are counted within 0.4 Å of the sum of their covalent radii but not across four-membered rings, and their means are over the atoms. The mean bond length averages each kind of bond's median. The formation energy is from the elements' crystals and molecules, whose runs had their own cutoff and k-meshes, with no correction. The electrons' responses are plain r²SCAN's. The spectrum is our DFT code's, of independent electrons on a 2×2×2 mesh, with the empty bands raised by HSE06's shift. Tauc's line is fitted where α is 100,000 to 400,000 per cm. The index is at 1550 nm, from that spectrum alone. The index leaves out the defects' absorption, below the Tauc gap or under 0.25 eV in r²SCAN. From that cut up to the foot of the range of Tauc's fit, or to 0.2 eV above the cut if that is higher, ε₂ is capped by a curve of Tauc's form, (1 − cut/E)², which is scaled to meet the spectrum there, so that ε₂ falls to zero with no step. That shape is a choice. The cut, and the share of ε₂ that the cap keeps, are the whole glass's. A nearly gapless cell's index can be a fifth from the others'. In plain r²SCAN this cell's gap is 0.73 eV at Γ, but 0.57 eV on the spectrum's mesh, so a gap at Γ overstates its band gap.", "check_against_measurements": {"summary": "Against measurements on chalcogenide films and glasses, this method's mean error, and its root-mean-square error in a change, were: density 3% low and 4% (32 cases, and 1 with no value); Young's modulus 14% low and 20% (32 cases); index 7% high and 11% (18 cases); dielectric constant κ 4% high and 24% (8 cases, and 2 with no value); Tauc gap 22% low and 29% (27 cases). Over amorphous materials of all sorts, they were 1% high and 2% for 50 bond lengths, and 1% high and 13% for 53 coordination numbers. Between like materials the Tauc gap did no better than predicting no change. There were too few cases to judge dielectric constant κ. No formation energy or thermal conductivity was compared. The check didn't have the cap on the spectrum, or our DFT code's relaxation, spectra and levels, so the errors with those are untested.", "properties": {"density": {"bar": "met", "least_change_taken_as_resolved": "10%"}, "Young's modulus": {"bar": "missed, with an error in a change of 20%, against a bar of 13% and 44% for predicting no change", "least_change_taken_as_resolved": "22%"}, "refractive index": {"bar": "missed, with an error in a change of 11%, against a bar of 3.5% and 22% for predicting no change", "least_change_taken_as_resolved": "13%"}, "mean bond length": {"bar": "missed, with an error in a change of 2.7% among films, against a bar of 2% and 22% for predicting no change", "least_change_taken_as_resolved": "4%"}, "mean coordination number": {"bar": "missed, with an error in a change of 13% (15% among films), against a bar of 10% and 69% for predicting no change", "least_change_taken_as_resolved": "17%"}}, "failed": {"Tauc gap, between like materials": "an error in a change of 29%, against a bar of 9% and 24% for predicting no change"}}, "atoms_in_the_cell": {"Ge": 14, "Se": 40, "Te": 46}, "density_g_per_cm3": 4.992, "mean_coordination": 2.36, "mean_bond_length_angstrom": 2.572, "formation_energy_ev_per_atom": -0.004, "refractive_index": 3.489, "tauc_gap_ev": 0.959, "hse06_gap_between_levels_at_gamma_ev": 1.108, "failures": ["It gave no response to a field. As VASP had left it, its gap in r²SCAN is under 0.25 eV, which is too narrow for a finite field.", "It gave no elastic constants. The learned potential, which proposes the ions' moves, kept sliding into other minima."], "structure_from_the_learned_potential": {"cubic_cell_side_angstrom": 14.888, "positions_angstrom": {"Ge": [[11.152, 14.88, 14.649], [12.836, 13.861, 5.431], [2.977, 12.071, 14.177], [10.717, 11.126, 6.098], [4.927, 12.77, 11.647], [6.906, 5.179, 11.753], [11.873, 4.295, 2.826], [7.811, 14.258, 10.275], [3.55, 6.242, 12.444], [14.84, 4.645, 5.103], [6.067, 7.852, 4.228], [3.127, 9.884, 3.729], [9.678, 13.817, 6.993], [14.863, 7.651, 4.153]], "Se": [[9.456, 13.215, 14.518], [13.268, 3.054, 4.317], [4.946, 12.674, 0.493], [3.3, 4.638, 10.714], [5.73, 7.215, 12.263], [4.445, 6.551, 3.085], [6.738, 2.648, 5.338], [12.236, 11.843, 4.41], [6.677, 4.742, 9.447], [5.754, 14.062, 13.473], [10.893, 6.198, 3.827], [11.099, 12.282, 8.179], [8.358, 13.74, 1.616], [3.216, 5.315, 14.597], [13.641, 7.381, 0.404], [1.341, 3.604, 6.656], [6.601, 6.5, 6.142], [8.555, 12.114, 5.73], [5.11, 9.878, 5.016], [6.658, 12.14, 10.111], [8.278, 0.417, 8.178], [10.076, 1.992, 13.987], [13.795, 13.715, 7.638], [11.912, 0.423, 1.947], [1.865, 13.918, 13.207], [2.731, 12.068, 3.067], [3.984, 10.719, 12.485], [13.764, 6.614, 6.057], [9.923, 2.919, 2.599], [1.006, 5.721, 3.248], [6.287, 0.828, 11.203], [6.9, 0.318, 5.303], [3.62, 10.675, 8.361], [10.947, 0.428, 5.647], [10.012, 14.0, 11.217], [11.172, 8.897, 5.948], [0.551, 0.53, 7.095], [14.634, 14.697, 4.102], [1.973, 8.034, 12.066], [1.303, 9.296, 5.239]], "Te": [[8.929, 8.448, 13.745], [12.78, 4.786, 0.433], [4.118, 2.981, 5.635], [9.528, 10.155, 10.967], [5.59, 14.272, 3.303], [4.32, 14.33, 7.948], [13.952, 1.93, 12.792], [8.339, 8.167, 3.097], [9.033, 5.859, 0.14], [11.996, 11.3, 14.266], [13.031, 8.619, 2.506], [6.294, 5.154, 0.45], [0.234, 11.227, 10.551], [6.61, 1.18, 1.496], [13.157, 13.841, 13.349], [14.357, 9.98, 13.63], [4.349, 2.918, 2.228], [9.264, 4.577, 9.181], [2.763, 13.964, 10.699], [8.1, 8.744, 8.917], [9.516, 5.313, 12.077], [13.325, 9.51, 9.24], [1.295, 7.331, 7.816], [6.293, 3.212, 13.343], [12.58, 4.862, 9.258], [8.853, 4.58, 4.295], [14.809, 6.537, 11.89], [8.077, 10.851, 2.338], [7.004, 10.124, 14.775], [1.223, 10.962, 0.899], [1.224, 11.464, 7.975], [4.126, 6.154, 6.784], [9.997, 7.169, 7.855], [12.798, 2.199, 8.626], [0.495, 2.792, 1.203], [3.91, 8.105, 8.854], [0.019, 1.442, 10.283], [3.185, 8.323, 1.663], [2.45, 0.947, 2.028], [4.311, 2.193, 8.318], [1.613, 3.29, 13.659], [2.457, 14.203, 5.875], [0.792, 5.108, 9.607], [14.015, 13.799, 1.766], [11.723, 8.515, 11.209], [10.364, 1.617, 11.456]]}}, "structure_relaxed_by_dft": {"cubic_cell_side_angstrom": 14.951, "positions_angstrom": {"Ge": [[11.191, 0.147, 14.61], [13.061, 13.875, 5.305], [2.763, 12.095, 14.393], [11.048, 11.066, 5.88], [4.953, 12.817, 12.036], [6.866, 5.386, 11.568], [11.835, 4.079, 3.348], [7.805, 14.238, 10.224], [3.416, 6.539, 12.347], [14.904, 4.578, 5.444], [5.884, 7.919, 4.144], [2.896, 9.948, 3.657], [9.908, 13.626, 6.945], [14.766, 7.523, 4.489]], "Se": [[9.5, 13.403, 14.895], [13.128, 3.048, 5.067], [4.37, 12.594, 1.134], [3.136, 4.728, 10.786], [5.666, 7.398, 12.293], [4.386, 6.669, 2.795], [6.979, 2.999, 5.783], [12.445, 11.925, 4.156], [6.721, 5.01, 9.257], [5.789, 13.826, 13.944], [10.803, 6.147, 3.927], [11.376, 12.105, 8.052], [8.982, 13.957, 2.155], [2.85, 5.77, 14.526], [13.236, 6.74, 0.765], [1.522, 3.525, 6.923], [6.498, 6.414, 5.918], [8.813, 11.951, 5.628], [4.82, 9.83, 5.031], [6.609, 12.158, 10.374], [8.519, 0.172, 8.123], [10.081, 2.053, 13.712], [14.031, 13.588, 7.505], [12.302, 0.964, 1.607], [1.909, 14.152, 13.47], [2.711, 12.227, 3.025], [3.836, 10.778, 12.727], [13.858, 6.501, 6.481], [9.917, 2.673, 3.037], [0.967, 5.658, 3.576], [6.322, 1.036, 10.849], [7.141, 0.711, 5.292], [3.925, 10.727, 8.802], [11.096, 0.267, 5.606], [9.875, 13.945, 11.374], [11.54, 8.835, 5.786], [0.633, 0.434, 7.135], [14.78, 14.839, 3.965], [1.839, 8.307, 11.9], [0.888, 9.585, 5.026]], "Te": [[8.835, 8.419, 13.716], [13.138, 4.149, 1.112], [3.915, 3.03, 5.82], [9.734, 10.226, 11.171], [5.523, 0.229, 3.38], [4.508, 14.279, 8.093], [13.649, 2.055, 12.708], [8.289, 8.364, 3.41], [8.696, 5.724, 0.009], [11.821, 11.363, 14.396], [12.564, 7.936, 2.963], [5.579, 5.367, 0.032], [0.305, 11.417, 10.518], [7.379, 0.993, 1.492], [13.028, 13.757, 13.365], [14.103, 9.971, 13.586], [5.138, 3.198, 1.835], [9.373, 4.651, 9.114], [2.853, 14.095, 11.025], [8.251, 8.914, 9.081], [9.416, 5.238, 12.181], [13.547, 9.609, 9.181], [1.568, 7.609, 7.925], [5.701, 3.486, 12.898], [12.488, 4.691, 9.293], [8.26, 4.443, 3.866], [14.846, 6.672, 11.899], [8.119, 10.865, 2.303], [6.994, 10.065, 14.852], [0.79, 10.916, 0.746], [1.645, 11.515, 8.097], [4.081, 5.802, 6.602], [9.939, 7.203, 7.905], [12.964, 2.075, 8.603], [1.251, 2.371, 1.126], [4.14, 8.073, 8.692], [0.052, 1.458, 10.376], [2.85, 8.433, 1.568], [3.676, 1.333, 0.3], [5.244, 2.015, 8.58], [0.817, 3.633, 13.705], [2.76, 14.432, 6.005], [0.873, 5.353, 9.639], [14.076, 14.005, 1.641], [11.946, 8.588, 11.133], [10.603, 1.423, 11.265]]}}, "structure_as_vasp_had_left_it": {"cubic_cell_side_angstrom": 14.867, "positions_angstrom": {"Ge": [[11.17, 0.108, 14.627], [13.002, 13.909, 5.345], [2.904, 12.082, 14.109], [10.841, 11.152, 5.798], [4.96, 12.791, 11.673], [6.98, 5.189, 11.705], [11.753, 4.219, 3.093], [7.911, 14.258, 10.308], [3.538, 6.179, 12.429], [14.723, 4.73, 5.325], [5.757, 7.701, 4.222], [2.948, 9.886, 3.718], [9.845, 13.766, 6.969], [14.516, 7.68, 4.297]], "Se": [[9.415, 13.314, 14.579], [13.09, 3.114, 4.715], [4.767, 12.821, 0.551], [3.169, 4.444, 10.894], [5.715, 7.167, 12.318], [4.095, 6.452, 3.1], [6.795, 2.825, 5.45], [12.377, 11.975, 4.183], [6.767, 4.819, 9.361], [5.657, 14.138, 13.521], [10.462, 6.137, 3.689], [11.234, 12.112, 8.01], [8.811, 13.583, 1.956], [3.135, 5.35, 14.643], [13.348, 7.152, 0.563], [1.343, 3.666, 6.792], [6.443, 6.313, 6.045], [8.673, 12.2, 5.58], [4.871, 9.715, 5.096], [6.746, 12.141, 10.186], [8.511, 0.394, 8.22], [10.134, 2.084, 13.826], [13.897, 13.591, 7.578], [12.145, 0.685, 1.83], [1.82, 13.906, 13.063], [2.752, 12.094, 3.028], [4.007, 10.722, 12.481], [13.587, 6.646, 6.276], [9.943, 2.683, 2.809], [0.711, 5.783, 3.362], [6.362, 0.919, 11.08], [7.17, 0.505, 5.305], [3.779, 10.746, 8.567], [11.098, 0.464, 5.671], [10.086, 13.942, 11.304], [11.06, 8.905, 5.445], [0.701, 0.427, 7.171], [14.785, 14.817, 4.04], [1.93, 7.961, 12.084], [1.005, 9.44, 5.174]], "Te": [[8.914, 8.731, 13.642], [12.722, 4.633, 0.695], [4.082, 2.885, 5.716], [9.778, 10.222, 11.011], [5.648, 14.416, 3.519], [4.552, 14.098, 7.852], [13.763, 2.166, 12.735], [7.891, 7.961, 2.847], [8.795, 6.044, 14.865], [11.899, 11.346, 14.244], [12.468, 8.336, 2.761], [5.834, 5.038, 0.416], [0.331, 11.236, 10.591], [7.023, 0.81, 1.507], [13.11, 13.801, 13.357], [14.253, 9.997, 13.585], [4.718, 2.706, 2.105], [9.277, 4.625, 8.976], [2.867, 13.974, 10.615], [8.176, 8.856, 9.05], [9.543, 5.405, 12.18], [13.544, 9.416, 9.242], [1.388, 7.462, 7.82], [6.203, 3.179, 13.212], [12.625, 4.747, 9.138], [8.285, 4.572, 3.482], [14.758, 6.457, 11.971], [8.055, 10.827, 2.341], [6.964, 10.411, 14.713], [1.111, 11.041, 0.863], [1.434, 11.441, 8.016], [3.988, 5.795, 6.798], [9.845, 7.19, 7.796], [12.882, 2.047, 8.592], [0.618, 2.823, 1.387], [3.938, 8.028, 8.73], [0.107, 1.475, 10.336], [2.961, 8.307, 1.666], [2.645, 0.93, 1.469], [4.547, 2.022, 8.3], [1.393, 3.272, 13.655], [2.609, 14.097, 5.879], [0.729, 5.087, 9.654], [14.182, 13.893, 1.667], [11.887, 8.432, 11.158], [10.65, 1.563, 11.343]]}}, "run_times": ["melt and quench on a learned NEP in LAMMPS, and an anneal on PET-MAD-S 1.6, 6 runs (100 atoms): 646 to 1,475 s each on 4 vCPUs (AMD EPYC, Intel Xeon).", "r²SCAN+rVV10 relaxation in our DFT code, 6 runs (100 atoms): 146 to 352 s each on 8 vCPUs (AMD EPYC).", "r²SCAN optical spectrum and HSE06 levels in our DFT code, 6 runs (100 atoms): 116 to 274 s each on 16 vCPUs (AMD EPYC, Intel Xeon)."]}